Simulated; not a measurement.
{"formula": "Ni2IrSn", "space_group": "P4/mmm", "property": "plasma frequency and Fermi velocity", "method": {"name": "r²SCAN", "program": "The DFT code and BoltzTraP2 26.3.1", "known_error": "In our tests on 28 metals, its plasma frequencies missed the measured ones by 13% in the median and were mostly too high, most of all in the magnets Fe and FeSn, at 1.7 and 2.6 times the measured."}, "notes": ["BoltzTraP2 interpolated the bands from 322 irreducible k-points. The sums over the Fermi surface are at 300 K, without spin–orbit coupling. The plasma frequency is Drude's, unscreened. All electrons are taken to have one mean free path λ, which isn't calculated. Correlations that make electrons heavier are left out.", "These are the figures of the magnetic order that is given, and can change much with that order.", "The remaining notes are on the crystal's structure and ground state.", "r²SCAN can give a metal moments that are too large, or that the real one lacks, and can choose the wrong order."], "structure": {"cell": {"a": 3.8, "c": 3.796}, "sites": [["Ni", "2e", 0, 0.5, 0.5], ["Ir", "1a", 0, 0, 0], ["Sn", "1c", 0.5, 0.5, 0]], "relaxed_in": "r²SCAN", "starting_structure": "a calculated one from the Alexandria database"}, "values": {"plasma_frequency_eV": 4.08, "rms_fermi_velocity_1e5_m_per_s": 3.93, "resistivity_times_mean_free_path_1e-16_ohm_m2": 13.1, "lowest_plasma_frequency_eV": 3.19, "highest_plasma_frequency_eV": 4.46, "resistivity_times_mean_free_path_along_best_axis_1e-16_ohm_m2": 11.8, "resistivity_times_mean_free_path_along_worst_axis_1e-16_ohm_m2": 16.9, "spin_polarisation_of_current_percent": 34}, "ground_state": {"method": "r²SCAN", "program": "dft", "energy_above_hull_meV_per_atom": 49, "magnetic_order": "ferromagnetic"}, "notes_on_the_results": {"notes": ["The plasma frequency is 4.46 eV in the ab plane and 3.19 along c, with a root mean square of 4.08.", "The resistivity times λ is 11.8 × 10⁻¹⁶ Ω m² in the ab plane and 16.9 along c, with a harmonic mean of 13.1.", "The mean plasma frequency is 3.33 eV for the majority spin and 2.35 eV for the minority spin, which add in squares. In these sums the two spins have 0.23 and 0.33 states per eV and atom, with root-mean-square velocities of 5.01 and 2.95 × 10⁵ m/s. With one relaxation time, the current's spin polarisation is 34%, in favour of the majority spin."]}, "run_times": {"this_property": ["r²SCAN single point with band energies, 3 runs (4 atoms, 3,888 k-points, spin-polarised): from 7 s (bands at 135 k-points) to 17 s (bands at 322 k-points) on 16 vCPUs, summing to 39 s.", "BoltzTraP2, band interpolation and Boltzmann transport, 2 runs (4 atoms, 11 bands): 10 s (322 irreducible k-points) and 12 s (135 irreducible k-points) on 4 vCPUs (AMD EPYC).", "Together these used 12 vCPU-minutes."]}}